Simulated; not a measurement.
{"formula": "AgFeS2", "space_group": "I-42d", "property": "quasiparticle band gap", "method": {"name": "G₀W₀ from r²SCAN, without phonons or spin–orbit coupling, but for the values that name the coupling", "program": "VASP 6.6.1", "known_error": "In our tests on 16 magnetic insulators of 3d metals, G₀W₀ from r²SCAN missed the measured gap, mostly an optical one, by 0.35 eV on average and by 1.1 at worst, and was usually too narrow."}, "notes": ["VASP gives the quasiparticle levels, in the ground state's magnetic order, and our own scripts extrapolate them in k-points and basis and interpolate them between k-points.", "Coordinates of k are in the reciprocal axes of the conventional cell.", "The remaining notes are on the crystal's structure and ground state.", "r²SCAN's large moments can open a gap in a chalcogenide or pnictide of Fe, Co or Ni that is really a metal, as FeSe is, though a real gap may also be over twice as wide.", "r²SCAN can choose the wrong magnetic order, or give one to a crystal that really has none."], "values": {"band_gap_eV": 1.59, "gap_type": "indirect", "valence_top_at": "zone-boundary point k = (0.5, 0.5, 0)", "conduction_bottom_at": "zone-boundary point k = (0, 0, 1)", "least_direct_gap_eV": 1.87, "least_direct_gap_at": "near k = (0.33, 0, 1)", "numerical_error_eV": 0.07, "band_gap_with_spin_orbit_eV": 1.58, "band_gap_in_r²SCAN_eV": 0.76, "quasiparticle_weight_at_valence_top": 0.71, "quasiparticle_weight_at_conduction_bottom": 0.61}, "measured": ["Measured on FeAgS2 (I-42d): band gap 0.88 eV (nanostructure, optical measurements on nanowire ensembles)."], "structure": {"cell": {"a": 5.653, "c": 10.398}, "sites": [["Ag", "4a", 0, 0, 0], ["Fe", "4b", 0, 0, 0.5], ["S", "8d", 0.2947, 0.25, 0.125]], "relaxed_in": "r²SCAN", "starting_structure": "a measured one from the Crystallography Open Database"}, "ground_state": {"method": "r²SCAN", "program": "our DFT code", "energy_above_hull_meV_per_atom": 0, "band_gap_eV": 0.77, "magnetic_order": "antiferromagnetic"}, "notes_on_the_results": {"notes": ["By their charge within the atoms' spheres, the states at the top are 39% S p and 20% Ag d, and those at the bottom 76% Fe d. In these runs r²SCAN's own gap is 0.76 eV. The electrons' permittivity ε∞, in the RPA on r²SCAN's orbitals, is 10.4 on the finest mesh, and 11.5 on the one before. The quasiparticles' weights Z are 0.71 at the top and 0.61 at the bottom.", "Convergence: meshes of 4, 16 and 27 k-points, with the screening and the empty bands cut off at 100 eV, put the two edge states 1.81 eV apart. Extrapolating the mesh changes that by +0.02 eV, and extrapolating the basis by −0.25 eV. These steps are numerical, and only their sum is G₀W₀'s gap. The basis's effect was found on a coarse mesh, with cutoffs of up to 340 eV, and carried to these states by a fit on their orbitals. The gap's numerical error is about ±0.07 eV, mostly from the k-mesh.", "With spin–orbit coupling and the spins along c, the gap is 1.58 eV. The shifts are those of like states in self-consistent r²SCAN+U, at the edges' k-points and others near them in energy. That run has a U of 4 eV, starts from the collinear filling of the d orbitals, and tries no other."]}, "run_times": {"this_property": ["Our DFT code, r²SCAN single point with band energies (8 atoms, 245 k-points, bands at 6 k-points, spin-polarised): 26 s on 4 vCPUs (Intel Xeon)."]}}